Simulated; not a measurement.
{"formula": "GdVO4", "space_group": "I4_1/amd", "property": "relaxed structure and ground state", "method": {"name": "PBE+D3", "program": "dft", "in_general": "The crystal is relaxed with density functional theory in a plane-wave PAW code, using PBE+D3, with spin. That is PBE, a GGA functional, with the D3(BJ) correction for dispersion forces. DFT starts from a learned potential's guess (PET-MAD or PET-OMat) where that lies near the starting structure, and from the starting structure too where the guess goes far. A few collinear magnetic orders are tried wherever a moment survives, and the relaxation keeps the starting symmetry unless such an order lowers it. All this is at 0 K, for perfectly ordered crystals, without zero-point energy, spin–orbit coupling or a Hubbard U."}, "values": {"volume_Å3_per_atom": 13.78, "density_g_per_cm3": 5.47, "formation_energy_eV_per_atom": -3.023, "band_gap_eV": 2.97, "least_direct_gap_eV": 2.97, "magnetic_order": "antiferromagnetic", "net_spin_moment_μB_per_formula_unit": 0.0, "largest_atomic_spin_moment_μB": 6.82}, "structure": {"origin_choice": 2, "cell": {"a": 7.217, "c": 6.348}, "sites": [["Gd", "4a", 0, 0.75, 0.125], ["V", "4b", 0, 0.25, 0.375], ["O", "16h", 0, 0.0667, 0.203]], "relaxed_in": "PBE+D3", "starting_structure": "a measured one from the Crystallography Open Database", "before_relaxation": {"space_group": "I4_1/amd", "origin_choice": 2, "cell": {"a": 7.19, "c": 6.33}, "sites": [["Gd", "4a", 0, 0.75, 0.125], ["V", "4b", 0, 0.25, 0.375], ["O", "16h", 0, 0.06, 0.225]]}}, "measured": ["Measured at an unlisted temperature: a = 7.190 Å and c = 6.330 Å (Milligan and Vernon, Journal of Physical Chemistry 56, 145, 1952; COD 1527824). The relaxed volume is 1.0% larger. In the measured cell, the relaxed fractional coordinates put every atom within 0.15 Å of its measured place."], "notes_on_the_results": {"notes": ["Relaxed GdVO₄: space group I4_1/amd, 12 atoms in the primitive cell, 13.78 Å³ per atom, 5.47 g/cm³", "Neighbours: Gd has 8 O (4 at 2.34 and 4 at 2.47 Å) [distorted GdO₈ triangular dodecahedron]. V has 4 O at 1.72 Å [VO₄ tetrahedron, angles 101 to 114°]. O has 1 V at 1.72 Å and 2 Gd at 2.34 and 2.47 Å. The shortest Gd–V distance is 3.17 Å, Gd–Gd 3.94 Å and V–V 3.94 Å.", "DFT ends in this structure both from the starting structure and from a learned potential's guess.", "Formation energy: −3.023 eV per atom, from hcp Gd (space group P6_3/mmc, antiferromagnetic in PBE+D3, unlike the real metal), bcc V (space group Im-3m) and O₂ molecules.", "Magnetism: antiferromagnetic, with no net moment. Spins are opposed in all of the Gd–Gd pairs at 3.94 Å. The spins form alternating (110) layers, 2.6 Å apart. The moments within atomic spheres, whose radii are about 0.4 of each atom's shortest bond and so grow with it, are Gd ±6.82 μB.", "This is the lowest state found from six collinear starts. On the structure relaxed from parallel spins, rougher runs with fewer k-points give the states these energies in meV per Gd, by the share of Gd–Gd pairs that are opposed: this order (all at 3.94 Å, all at 5.97 Å and none at 6.01 Å), −2.2; 3/4 at 3.94 Å, 1/4 at 5.97 Å and half at 6.01 Å, −1.7; half at 3.94 Å, half at 5.97 Å and half at 6.01 Å, −1.2; half at 3.94 Å, half at 5.97 Å and all at 6.01 Å, −1.1; parallel, 0. With the full k-points, and relaxed only where that promised a gain, this state lies 2.2 meV per Gd below parallel spins. Relaxing this order promised next to no gain, so its structure is the one to which the parallel start relaxed. The list leaves out further states, from −0.7 up.", "Band gap (PBE+D3): 2.97 eV, direct, at Γ."]}, "run_times": {"this_calculation": ["PBE+D3 single point, 10 runs (spin-polarised): from 5 s (12 atoms, 32 k-points, light settings) to 15 s (12 atoms, 6×6×6 k-mesh) on 4 vCPUs (AMD EPYC), summing to 87 s.", "PBE+D3 relaxation, 2 runs (12 atoms, spin-polarised, 6 steps): 10 s (32 k-points) and 20 s (4×4×4 k-mesh) on 4 vCPUs (AMD EPYC).", "PBE+D3 single point with band energies, 2 runs (12 atoms, 6×6×6 k-mesh, spin-polarised): 13 s (bands at 4 k-points) and 26 s (bands at 60 k-points) on 4 vCPUs (AMD EPYC).", "s-dftd3, D3 dispersion energies at several volumes (12 atoms): 1 s on 4 vCPUs (Intel Xeon).", "Together these used 10 vCPU-minutes."]}}